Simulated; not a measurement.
{"property": "core-level binding energies and their shifts (XPS)", "surface": "bare Si(100), with buckled dimers (p(2×2))", "species": "H2O2 (hydrogen peroxide), after a reaction on the surface. It is split into 2 × OH (bonded to the surface's Si). Within the adsorbate 1 O–O bond opened.", "structure_from": "r²SCAN+rVV10 in our DFT code relaxed it, after a search with a learned potential. That search was for the whole adsorbate and met this product on the way, so other products may lie lower, and the barrier to it wasn't calculated. In that functional it lies at -6.98 eV from the clean slab and the free adsorbate.", "series": ["Core levels of the products of the adsorption of oxidants on bare Si(100), with buckled dimers (p(2×2)), changing the oxidant", "Core levels of the products of the adsorption of H2O2 on Si(100), changing how the surface is ended"], "slab": "The slab was cut from the bulk crystal, with 7 atomic layers and an H-capped back. The lowest 2 layers and their H are held. Here its cell has 56 Si, 18 H and 2 O in all, on 1.18 nm², which makes 0.85 of the added species per nm². The p(2×2) buckling stands in for the real face's closely related c(4×2).", "definition": "A binding energy is the energy that takes one electron out of that atom's core shell, with the other electrons relaxed and the nuclei held, as in the main line of an X-ray photoelectron spectrum (XPS). It counts from the clean face's vacuum level, with the substrate's own lines held where they are on the clean face, as spectra are aligned in practice. A measured spectrum counts from the sample's Fermi level, and so lies several eV lower, so it's the distances between the lines here, the substrate's included, that compare with one. A shift is this line less the other, so that a positive one is a higher binding energy. Its initial-state part is the change in the depth of the shell's Kohn–Sham level without a hole, and its final-state part is the rest, which is negative where the hole is better screened. Satellites, multiplets and vibrations are left out.", "method": "Plane-wave PAW DFT in VASP 6.6.1, in r²SCAN, HSE06 and PBEsol, all on that one structure, with a cutoff of 450 eV, real-space projectors, Gaussian smearing of 0.05 eV, a shifted 2×2 mesh, and the Coulomb kernel cut off across the vacuum. The PAW files are Si_GW, H and O. Each energy is the difference of two self-consistent total energies, with and without the hole (ΔSCF). The hole is spherical and has no spin, and the rest of the core is frozen. The runs have no spin. The electron leaves the slab. Our own classical correction turns the thin slab, with a hole in every cell, into a thick solid with one hole. It treats the hole as a charge in a layered dielectric (after Komsa and Pasquarello, Phys. Rev. Lett. 110, 095505, 2013), whose permittivity is the slab's own answer to a field in r²SCAN. With a hole the bands' fillings are held, with few or no empty bands, so VASP's warnings of too few bands and of their order are expected. The energy is minimised until a step gains under 3 meV, or for at most 16 steps (twice, if those still gain over 30), in PBEsol from the ground state's orbitals, and then in each other functional from the last one's. That aims at the state which grows out of the ground state, though where the hole pulls an empty level down, electrons can drift into it. HSE06 took one point of that mesh, plus r²SCAN's change from there to the whole mesh. Charges are Bader's, from critic2, and count the hole's own. They're only a rough guide to a shift, since a hole makes its atom's basin swell, and the border between two atoms of one element moves easily. So a species' gain of Bader electrons overstates what the hole draws from the slab, most of all where its atom is bonded to the surface. A bond here is a distance within about 0.4 Å of the sum of two covalent radii.", "scale": "The calculation gives only differences, so each functional is made to match one measured line of each element, which no shift depends on: O 1s at 539.9 eV in H2O gas (as given by Ozaki et al., 2016); Si 2p3/2 at 107.1 eV in SiH4 gas (our estimate from the 107.3 eV that Ozaki et al., 2016 give for Si 2p, which we take for the doublet's centre).", "known_errors": "Our lab check was on bare and ended faces of Si, Ge, diamond and SiC, small organic molecules on Si and Ge, and bare III–V faces. r²SCAN missed 31 measured shifts between two lines of one element in one sample by 0.12 eV on average, or 25% of their mean size (HSE06 by 0.12 eV and PBEsol by 0.14 eV), and by 0.6 at most, and had the right sign in 24 of the 25 of 0.2 eV or more. It missed 6 distances between lines of unlike elements by 0.17 eV on average, or 0.06% (HSE06 by 0.16 eV and PBEsol by 0.24 eV), and by 0.3 at most. In a change of those from one species or surface to another it missed by 0.23 eV, or 25% of the changes' mean size. That met our own marks. On the molecules by which we chose the PAW files, r²SCAN's shifts differed on average from those of all-electron PySCF, whose whole core relaxes, by 0.03 eV for O (2%; 8 molecules; 0.05 eV in the final-state part alone) and 0.18 eV for Si (7%; 6 molecules; 0.11 eV in the final-state part alone). In tests on a few insulators and semiconductors, a line moved by 0.03 eV on average and 0.16 at most with the holes twice as far apart, at the same coverage (21 holes, in PBEsol); by 0.03 eV on average and 0.10 at most with a thicker slab (9 holes, in PBEsol); by 0.01 eV on average and 0.08 at most with a finer k-mesh (15 holes, in PBEsol); by 0.03 eV on average and 0.13 at most with a cutoff of 600 eV and exact projectors (9 holes, in r²SCAN). No shift of a surface species from a free molecule was checked against measurements, and such a one also has the error of the face's vacuum level. The lines are for this coverage, and include the field of the species in the other cells. In three PBEsol tests outside metals, a quarter of the coverage moved a line by 0.14 to 0.37 eV, or 14 to 27% of the species' change to the vacuum level. A line also depends on its structure: bonds 0.02 Å shorter moved one molecule's Hf 4f by 0.22 eV.", "substrate": {"about": "Its own lines are of a hole on one atom near the clean slab's middle, which is only 4 Å under its outermost atoms, moved by their initial-state shifts to the mean of that element's atoms there.", "binding_energy_eV": {"Si 2p3/2": {"r²SCAN": 104.24, "HSE06": 104.29, "PBEsol": 104.34}}, "standard_deviation_of_those_atoms'_levels_in_r²SCAN_eV": {"Si": 0.17}, "electronic_permittivity_in_the_slab's_middle_in_r²SCAN": 12.4, "change_of_the_vacuum_level_from_the_clean_face's_in_r²SCAN_eV": -0.21}, "lines": [{"line": "O 1s", "atom": "O1", "which_is": "O in OH, bonded to H, and to Si of the surface", "atoms_like_it_with_itself": 2, "bond_lengths_ang": {"H": [0.96], "surface Si": [1.65]}, "height_over_the_clean_face's_outermost_heavy_atom_ang": 1.3, "binding_energy_eV": {"r²SCAN": 537.07, "HSE06": 536.99, "PBEsol": 537.01}, "shifts": [{"from": "free H2O2's O bonded to H and O", "eV": {"r²SCAN": -3.81, "HSE06": -3.91, "PBEsol": -3.96}, "initial-state_part_in_r²SCAN_eV": -1.0, "final-state_part_in_r²SCAN_eV": -2.81}], "in_r²SCAN": {"bader_charge_without_and_with_the_hole_e": [-1.44, -0.85], "species'_gain_of_bader_electrons_with_the_hole": 0.22, "range_of_the_like_atoms'_initial-state_shifts_from_this_one_eV": [0.0, 0.1], "correction_for_the_hole's_images_already_included_eV": 2.59}}, {"line": "Si 2p3/2", "atom": "Si2", "which_is": "surface Si bonded to 3 Si, and to O of the species", "atoms_like_it_with_itself": 2, "bond_lengths_ang": {"Si": [2.36, 2.36, 2.4], "species O": [1.67]}, "height_over_the_clean_face's_outermost_heavy_atom_ang": -0.3, "binding_energy_eV": {"r²SCAN": 104.93, "HSE06": 104.98, "PBEsol": 104.96}, "shifts": [{"from": "the substrate's own line", "eV": {"r²SCAN": 0.69, "HSE06": 0.69, "PBEsol": 0.62}, "initial-state_part_in_r²SCAN_eV": 0.3, "final-state_part_in_r²SCAN_eV": 0.39}], "in_r²SCAN": {"bader_charge_without_and_with_the_hole_e": [0.87, -0.28], "range_of_the_like_atoms'_initial-state_shifts_from_this_one_eV": [0.0, 0.19], "correction_for_the_hole's_images_already_included_eV": 2.29}}], "agreement_of_the_functionals": {"shifts_whose_sign_they_agree_on": 2, "shifts_whose_sign_they_disagree_on": 0, "their_mean_span": "0.11 eV, or 5% of the shifts' mean size"}, "clean_face's_top_atoms'_binding_energies_in_r²SCAN_eV": ["Si bonded to 3 Si, 0.0 Å deep: 103.74", "Si bonded to 4 Si, 1.5 Å deep: 104.27", "Si bonded to 3 Si, 0.7 Å deep: 104.46"], "structure": {"about": "In Å, with z along the outward normal. The atoms with lines are numbered, and the rest of the species and the slab's nearest atoms follow.", "cell_ang": [[10.872, 0.0, 0.0], [0.0, 10.872, 0.0], [0.0, 0.0, 22.0]], "atoms": ["O1 0.00 0.00 0.00", "Si2 2.05 -2.05 -1.62", "O 2.34 -2.33 0.00", "H 3.25 -2.26 0.30", "H 0.50 -0.52 0.64", "Si 0.35 -0.36 -1.58", "Si 3.83 -1.04 -2.80", "Si 1.04 -3.84 -2.78", "Si 1.17 1.47 -2.82", "Si -1.48 -1.19 -2.82", "Si -0.17 -2.52 -4.30", "Si 2.50 0.17 -4.32"]}, "run_times": ["the ground state of a slab in VASP, in PBEsol and then r²SCAN, with its answer to a field (76 atoms): 352 s on 16 vCPUs (AMD EPYC).", "the ground state of a slab in VASP, in PBEsol and then r²SCAN and then HSE06 (76 atoms): 489 s on 16 vCPUs (AMD EPYC).", "a core hole of a slab in VASP, in PBEsol and then r²SCAN, 2 runs (76 atoms): 218 to 305 s each on 16 vCPUs (AMD EPYC).", "a core hole of a slab in VASP, in PBEsol and then r²SCAN and then HSE06, 2 runs (76 atoms): 219 to 306 s each on 16 vCPUs (AMD EPYC, Intel Xeon)."]}